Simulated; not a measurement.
{"defect": "N in place of O", "place": "8.7 Å from the electrode's outer plane at interface 1, in the monoclinic HfO₂", "stack": "monoclinic HfO₂(001) between Ti₃AlC(001) electrodes", "series": ["N in place of O, in a stack of monoclinic HfO₂(001) between Ti₃AlC(001) electrodes, by its depth", "Impurities in place of O in the middle of the oxide, in a stack of monoclinic HfO₂(001) between Ti₃AlC(001) electrodes, by the element", "N in place of O in the middle of the oxide, for monoclinic HfO₂ between electrodes, by the electrode"], "model": "The clean cell has 276 atoms and an area of 132 Å², with sides of 11.5 and 11.6 Å. It repeats the electrode and the oxide with no vacuum, so it's a shorted capacitor with two interfaces, whose outer planes of metal are 18.8 Å apart. The electrode is 5 atomic planes of cubic antiperovskite Ti₃AlC(001), ending in its planes of Ti and Al, as a stand-in for TiAlC. It's strained by −1.7% and −3.0% in the plane, to fit the oxide, which has r²SCAN's lattice. The oxide has its exact formula, with no further oxygen for the electrode. From interface 1 to 2, its planes of 10 cations have 10, 20, 20, 20, 20, 20 and 10 O atoms before, between and after them. The learned potential PET-MAD annealed its faces from 2200 K, with springs that kept the electrode whole and the layers from mixing. r²SCAN took the lowest of 2 such stacks, tried 14 local disturbances on it (none of the last round lowered it by over 0.06 eV), and relaxed its atoms and period. It is one model, and a real interface has many structures.", "method": "Plane-wave PAW DFT, with waves that fade out about a cutoff of 510 eV and end at 561, a shifted 2×2×1 k-mesh and 0.2 eV of Gaussian smearing, extrapolated to none. The meta-GGA r²SCAN and the screened hybrid HSE06 each relaxed all the atoms, and the meta-GGA LAK is a single point on r²SCAN's structures. Each functional's last run had a search for lower electronic states, and a free spin unless a note says otherwise. A hybrid gives the oxide the widest gap of these, and is the least suited to the metal. The learned potential PET-MAD relaxed 13 starts at this site. r²SCAN relaxed 2 of the resulting forms, and then the lowest with its ions moved as for a higher and a lower charge. HSE06 began from r²SCAN's lowest, from any near rival of another charge, and with those moves if a level lay near the Fermi level. Before r²SCAN's lowest form was chosen, another learned potential relaxed 64 distortions of the best so far, which gave no new form to try. The lattice is the clean stack's. Every formation energy includes r²SCAN's step to a 4×4×1 mesh, which is +0.00 eV. The oxide's band edges are its bulk's in the same functional, lined up by the potential at its inner atoms. The cell is neutral, so any charge on the defect comes from the electrodes, whose Fermi level sets it. Every value is for this cell's 7.5 × 10¹³ defects per cm², with no correction to a lone defect. Inside the oxide that density favours smaller charges, lowers a positive defect's levels and raises a negative one's. No value has vibrations or temperature.", "known_errors": "Against 10 measured barriers for electrons, in stacks with stoichiometric interfaces, HSE06 was 1.34 eV off on average (42% of their size), mostly too low. That failed our check, as it did no better between like cases than predicting no change. Against 8 measured barriers for electrons, in stacks with oxidised interfaces, HSE06 was 0.80 eV off on average (25% of their size), mostly too low. That failed our check, as it did no better between like cases than predicting no change. A defect's shift of the barrier had the measured sign in 9 of 9 cases in HSE06, as a median over sites, though 7 of those medians were under 0.1 eV. No formation energy or size of a shift was checked. Where this model's barriers differ from a real gate's, a defect inside the oxide can take another charge there, and its energy differs by about its charge times that. In r²SCAN, doubling the cell's area (at one k-point) lowered the formation energies of charged defects inside the oxide by 0.07 to 0.21 eV in HfO₂ (four cases, averaging 3.5% of their mean size) and by 0.4 to 0.5 eV in SiO₂ (three, 23%). It moved two in amorphous Al₂O₃ by −0.1 and +0.7 eV, the second of which had rebuilt the small cell's glass, and two at an interface by up to 0.06 eV. A harder search, from other random starts, agreed within 0.02 eV in 22 of 23 sampled cases, and lowered one O vacancy in a glass by 1.4 eV (23%). Both used only PET-MAD. Further starts from another learned potential lowered 5 of 50 cases by over 0.1 eV, by a median of 0.4 eV (19%) and up to 4.8, and the method says whether this case had those. No search annealed, so a lower form can still be missed, above all in a glass.", "notes": ["With a free spin HSE06 makes a false magnet of this electrode (0.12 μB on its average atom), so its values here have no spin.", "In LAK the spins of far atoms differ from the clean stack's, which adds noise to that energy."], "conventions": "A formation energy exchanges atoms with N₂ molecules and O₂ molecules. Edges and peaks count from the Fermi level, and the near atoms' places from the defect, with z rising through the oxide from interface 1 to 2. The barrier runs from the Fermi level to the oxide's conduction edge, and HSE06's is for its own relaxed stack. The bands' shift fades towards a far electrode because the two are shorted. A peak is one in the density of Kohn–Sham states on the oxide's atoms near the defect, between −5 and +2.8 eV, and isn't a charge transition level. An orbital of both spins that lay wholly on those atoms would count as two states. The defect's charge state counts from the clean site, and is inferred from the count of electrons, the spin and the electrode's gain of Bader electrons, where those agree. Other charge states are given if they were found within 0.7 eV in r²SCAN, or 0.35 in HSE06. The electrode's gain is a tenth to four fifths of the charge, since the oxide's polarisation offsets part of it, and its outer layer can take part.", "the_site_in_the_clean_stack_in_r²SCAN": [{"atom": "O180", "bonds_angstrom": ["Hf 2.03", "Hf 2.08", "Hf 2.14"], "bader_charge": -1.34}], "formation_energy_eV": {"HSE06": 2.85, "LAK": 3.02, "r²SCAN": 2.9}, "inferred_charge_state": {"HSE06": "−1", "LAK": "−1", "r²SCAN": "−1"}, "electron_barrier_of_the_clean_interface_eV": {"HSE06": 0.84, "LAK": 0.69, "r²SCAN": 0.57}, "agreement_of_the_functionals": {"formation_energy": "the same sign in all, with a spread of 0.17 eV, or 6% of its mean size"}, "relaxed_structure": {"HSE06": {"bonds_angstrom": {"N277": {"Hf171": 1.98, "Hf175": 2.03, "Hf201": 2.06}}, "largest_move_of_a_host_atom_angstrom": {"within 5 Å": 0.13, "beyond": 0.08}, "near_atoms_angstrom": {"N277": [0.0, 0.0, 0.0], "Hf171": [-1.68, -0.58, -0.87], "Hf175": [1.94, 0.4, -0.44], "Hf201": [-0.36, 1.09, 1.71], "O195": [1.65, 1.52, 1.35], "O191": [-2.33, 0.89, 0.8], "O210": [0.25, -0.58, 2.77], "O151": [-0.67, -0.28, -2.79], "O189": [2.34, -1.49, 0.8], "O166": [-0.85, -2.43, -1.36], "O160": [1.96, -1.24, -1.85], "O165": [1.5, 2.19, -1.35], "O186": [-0.68, 3.02, 0.5], "O157": [-2.61, 1.09, -1.84], "Hf205": [0.99, -2.43, 2.14], "O182": [-3.0, -1.62, 0.49], "O196": [-0.71, -3.14, 1.32]}}, "r²SCAN": {"bonds_angstrom": {"N277": {"Hf171": 1.98, "Hf175": 2.03, "Hf201": 2.06}}, "largest_move_of_a_host_atom_angstrom": {"within 5 Å": 0.13, "beyond": 0.08}}}, "electrons": {"HSE06": {"oxide_edges_nearest_the_defect_in_the_clean_stack_eV": {"valence": -4.84, "conduction": 0.85}, "those_edges_as_the_layer_of_defects_shifts_them_eV": {"valence": -4.62, "conduction": 1.06}, "peaks_that_it_adds_in_that_gap": [{"eV": -4.11, "state": "filled", "states_on_the_near_atoms": 1.7, "mostly_on": ["N277"]}, {"eV": -3.7, "state": "filled", "states_on_the_near_atoms": 1.9, "mostly_on": ["N277"]}], "bader_electrons_gained_by_the_electrode": -0.13, "bader_charges": {"N277": -1.71, "Hf171": 2.67, "Hf175": 2.71, "Hf201": 2.71}, "their_changes_from_the_clean_stack": {"Hf171": -0.1, "Hf175": -0.07, "Hf201": -0.07}, "shift_of_the_oxide's_bands_eV_by_distance_from_that_interface": {"4 Å": 0.09, "6 Å": 0.18, "10 Å": 0.21, "13 Å": 0.15, "15 Å": 0.06}}, "LAK": {"oxide_edges_nearest_the_defect_in_the_clean_stack_eV": {"valence": -4.11, "conduction": 0.7}, "those_edges_as_the_layer_of_defects_shifts_them_eV": {"valence": -3.86, "conduction": 0.94}, "peaks_that_it_adds_in_that_gap": [{"eV": -3.2, "state": "filled", "states_on_the_near_atoms": 3.1, "mostly_on": ["N277"]}], "bader_electrons_gained_by_the_electrode": -0.17, "bader_charges": {"N277": -1.73, "Hf171": 2.69, "Hf175": 2.72, "Hf201": 2.72}, "their_changes_from_the_clean_stack": {"Hf171": -0.09, "Hf175": -0.06, "Hf201": -0.06}, "spin_on_the_near_atoms_muB": 0.0, "shift_of_the_oxide's_bands_eV_by_distance_from_that_interface": {"4 Å": 0.12, "6 Å": 0.21, "10 Å": 0.25, "13 Å": 0.19, "15 Å": 0.1}}, "r²SCAN": {"oxide_edges_nearest_the_defect_in_the_clean_stack_eV": {"valence": -4.01, "conduction": 0.57}, "those_edges_as_the_layer_of_defects_shifts_them_eV": {"valence": -3.78, "conduction": 0.8}, "peaks_that_it_adds_in_that_gap": [{"eV": -3.11, "state": "filled", "states_on_the_near_atoms": 2.6, "mostly_on": ["N277"]}], "bader_electrons_gained_by_the_electrode": -0.16, "bader_charges": {"N277": -1.68, "Hf171": 2.63, "Hf175": 2.66, "Hf201": 2.67}, "their_changes_from_the_clean_stack": {"Hf171": -0.1, "Hf175": -0.07, "Hf201": -0.06}, "spin_on_the_near_atoms_muB": 0.0, "shift_of_the_oxide's_bands_eV_by_distance_from_that_interface": {"4 Å": 0.11, "6 Å": 0.19, "10 Å": 0.23, "13 Å": 0.17, "15 Å": 0.09}}}, "run_times": ["search of the defect's forms with the learned potential PET-MAD (276 atoms): 164 s on 16 vCPUs (AMD EPYC).", "relaxation with r²SCAN (276 atoms): 187 s on 16 vCPUs (AMD EPYC).", "single point with r²SCAN, 3 runs (276 atoms): 1,720 to 4,907 s each on 32 vCPUs (AMD EPYC, AMD EPYC 9755).", "relaxation with r²SCAN, 2 runs (276 atoms): 1,048 to 1,148 s each on 32 vCPUs (AMD EPYC).", "relaxation with r²SCAN, 3 runs (276 atoms): 46 to 55 s each on one H100.", "relaxations with a learned potential, and not DFT (276 atoms): 10 s on one shared H100.", "single point with r²SCAN (276 atoms): 109 s on one H200.", "single point with r²SCAN (276 atoms): 89 s on one H100.", "single point with HSE06, 3 runs (276 atoms): 100 to 821 s each on one H200.", "relaxation with HSE06 (276 atoms): 51 s on one H200.", "relaxation with HSE06 (276 atoms): 40 s on one H100.", "single point with HSE06 (276 atoms): 101 s on one H100.", "single point with LAK, 2 runs (276 atoms): 1,757 to 3,196 s each on 32 vCPUs (AMD EPYC)."]}